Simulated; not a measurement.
{"material": "Cu(111) on MgO(001) (rock salt structure)", "family": "metal films on oxides and halides", "design": {"metal": "Cu(111)", "substrate": "MgO(001)"}, "interface": "Cu(111) on MgO(001) (rock salt structure)", "metal_structure": "fcc", "model": "A clean film on a clean face, at 0 K. It is strained to a common cell with at least six of its atoms to a layer, and never to a smaller one or a multiple of that, even where the two lattices match, so it usually meets the face at many different sites. The work of adhesion is the work to part them, or twice the metal's surface energy if that is less. The contact angle follows from it by the Young–Dupré equation.", "method": "r²SCAN+rVV10 with PAW at 450 eV, in the DFT code. The learned potential PET-MAD searched for the face's reconstruction and the film's placing, and DFT relaxed the lowest that it found, with the ceramic's lower half held and the film's outer layers rigid. There is no dipole correction. Each material's crystal and surface energy, and an insulator's band edges, were calculated once beforehand, and aren't among this design's timed runs.", "check_against_measurements": {"summary": "The work of adhesion was compared with published wetting, mostly read at second hand (Harding 1970, Ogino 1973, Li 1992, Gladkikh 2015, and others). Nearly all is of liquid drops, whose works were divided by 0.78, the median ratio of the liquids' measured tensions to the calculated surface energies. On 46 pairs, changes were 0.73 J/m² off, against 0.84 for predicting none, but changes of substrate alone were no better than predicting none, and Fe, Co and Ni on silica came out about 1 J/m² too low. So the least change is supported only for a change of metal. A single contact angle, fitted to all pairs, does better, at 0.60. Pairs that reacted in the laboratory were left out, though some are allowed here, such as Ti on MgO. The angle was not scored, and the height and the barrier are unchecked. Three pairs that were found later, on Y₂O₃ and BaTiO₃, were missed by 0.4 to 0.6 J/m², and leave those figures nearly as they are. Only 16 of the listed crystals were compared, so the rest are unchecked, as are films of Sb, Bi and compounds.", "properties": {"work of adhesion": {"bar": "missed, with an error in a change of 0.73 J/m² where at most 0.45 was allowed, and 73% of signs right where 80% were needed", "least_change_taken_as_resolved": "0.8 J/m²"}}, "failed": {"a work of adhesion's change between two substrates": "an error in a change of 0.68 J/m², against a bar of 0.45 and 0.60 for predicting no change"}}, "work_of_adhesion_J_per_m2": 0.83, "work_to_part_J_per_m2": 0.83, "work_to_part_before_sides_relax_J_per_m2": 0.98, "work_to_part_by_PET_MAD_J_per_m2": 0.58, "given_back_as_sides_relax_J_per_m2": {"film": 0.13, "ceramic": 0.02}, "contact_angle_degrees": 124, "metal_surface_energy_J_per_m2": 1.85, "ceramic_surface_energy_mean_of_both_faces_J_per_m2": 1.26, "first_layer_above_highest_ceramic_atom_angstrom": 2.55, "first_layer_to_nearest_ceramic_atom": {"Cu–O": {"least_angstrom": 2.33, "mean_angstrom": 2.83, "film_atoms": 11, "film_atoms_near_the_least": 5, "near_means_within_angstrom": 0.35}, "Cu–Mg": {"least_angstrom": 2.77, "mean_angstrom": 2.89, "film_atoms": 11, "film_atoms_near_the_least": 10, "near_means_within_angstrom": 0.35}}, "in_the_top_angstrom_of_a_cell_of_the_bare_face": "1 O and 1 Mg", "area_angstrom2": 61.6, "film_principal_strains": [0.0603, -0.038], "angle_as_laid_between_film_shortest_in_plane_bond_and_face_shortest_repeat_degrees": 12.5, "k_mesh": [6, 2, 1], "electron_barrier_with_HSE06_edges_eV": 3.51, "ceramic_HSE06_gap_on_its_mesh_eV": 6.61, "barrier_range_over_the_middle_atoms_eV": 0.17, "barrier_definition": "The bulk's HSE06 conduction edge, lined up on the electrostatic potential at the slab's middle atoms, less the slab's r²SCAN+rVV10 Fermi level. The range is the span of those atoms' line-ups. That span is between single sites of a thin, relaxed slab, and isn't the mean's error. In 173 test designs the innermost atoms alone moved the mean by at most about 0.25 eV.", "bulk_HSE06_and_r2SCAN_edges_seconds_on_16_CPUs": 3, "structure_relaxed_by_PET_MAD": {"cell_angstrom": [[2.966, 2.966, 0.0], [-11.866, 8.899, 0.0], [0.0, 0.0, 26.119]], "elements": ["O", "O", "O", "O", "O", "O", "O", "Mg", "Mg", "Mg", "Mg", "Mg", "Mg", "Mg", "O", "O", "O", "O", "O", "O", "O", "Mg", "Mg", "Mg", "Mg", "Mg", "Mg", "Mg", "O", "O", "O", "O", "O", "O", "O", "Mg", "Mg", "Mg", "Mg", "Mg", "Mg", "Mg", "O", "O", "O", "O", "O", "O", "O", "Mg", "Mg", "Mg", "Mg", "Mg", "Mg", "Mg", "Cu", "Cu", "Cu", "Cu", "Cu", "Cu", "Cu", "Cu", "Cu", "Cu", "Cu", "Cu", "Cu", "Cu", "Cu", "Cu", "Cu", "Cu", "Cu", "Cu", "Cu", "Cu", "Cu", "Cu", "Cu", "Cu", "Cu", "Cu", "Cu", "Cu", "Cu", "Cu", "Cu", "Cu", "Cu", "Cu", "Cu", "Cu", "Cu", "Cu", "Cu", "Cu", "Cu", "Cu"], "positions_angstrom": [[-7.416, 10.383, 5.5], [-4.45, 7.416, 5.5], [-7.416, 7.416, 5.5], [-1.483, 4.45, 5.5], [-4.45, 4.45, 5.5], [1.483, 1.483, 5.5], [-1.483, 1.483, 5.5], [-8.899, 8.899, 5.54], [-5.933, 5.933, 5.54], [-5.933, 8.899, 5.54], [-2.966, 2.966, 5.54], [-2.966, 5.933, 5.54], [2.966, 2.966, 5.54], [-0.0, 2.966, 5.54], [-8.899, 8.899, 7.622], [-5.933, 5.933, 7.622], [-5.933, 8.899, 7.622], [-2.966, 2.966, 7.622], [-2.966, 5.933, 7.622], [0.0, 0.0, 7.622], [0.0, 2.966, 7.622], [-7.416, 10.383, 7.622], [-4.45, 7.416, 7.622], [-7.416, 7.416, 7.622], [-1.483, 4.45, 7.622], [-4.45, 4.45, 7.622], [1.483, 1.483, 7.622], [-1.483, 1.483, 7.622], [-7.412, 10.379, 9.727], [-4.452, 7.418, 9.722], [-7.42, 7.42, 9.727], [-1.483, 4.45, 9.727], [-4.444, 4.444, 9.725], [1.487, 1.48, 9.723], [-1.488, 1.488, 9.725], [-8.9, 8.9, 9.729], [-5.933, 5.933, 9.73], [-5.932, 8.898, 9.73], [-2.966, 2.966, 9.728], [-2.968, 5.934, 9.73], [-0.0, -0.0, 9.73], [0.002, 2.965, 9.73], [-8.89, 8.892, 11.854], [-5.935, 5.936, 11.8], [-5.939, 8.908, 11.849], [-2.965, 2.968, 11.864], [-2.957, 5.925, 11.824], [2.973, 2.961, 11.802], [-0.006, 2.974, 11.819], [-7.419, 10.386, 11.851], [-4.448, 7.414, 11.868], [-7.41, 7.411, 11.852], [-1.481, 4.449, 11.847], [-4.453, 4.454, 11.855], [1.483, 1.483, 11.866], [-1.478, 1.478, 11.857], [1.886, 4.058, 14.625], [1.321, 1.66, 14.657], [-0.022, 5.952, 14.282], [-0.51, 3.481, 14.431], [-4.898, 4.909, 14.611], [-2.505, 5.474, 14.407], [-6.72, 6.731, 14.538], [-4.328, 7.309, 14.663], [-8.695, 8.695, 14.309], [-6.181, 9.148, 14.322], [-8.158, 11.135, 14.516], [-0.037, 2.231, 16.578], [2.434, 2.73, 16.594], [-1.909, 4.081, 16.419], [0.487, 4.657, 16.501], [-3.753, 5.946, 16.573], [-1.332, 6.475, 16.491], [-5.716, 7.901, 16.543], [-3.252, 8.417, 16.597], [-7.552, 9.726, 16.435], [-8.131, 7.338, 16.444], [-9.953, 9.17, 16.535], [1.077, 3.292, 18.563], [0.538, 0.865, 18.563], [-0.81, 5.18, 18.563], [-1.35, 2.753, 18.563], [-2.698, 7.068, 18.563], [-3.238, 4.641, 18.563], [-4.586, 8.956, 18.563], [-5.125, 6.528, 18.563], [-6.474, 10.843, 18.563], [-7.013, 8.416, 18.563], [-8.901, 10.304, 18.563], [2.066, 4.281, 20.618], [1.527, 1.854, 20.618], [0.178, 6.169, 20.618], [-0.361, 3.742, 20.618], [-4.676, 5.09, 20.618], [-2.249, 5.63, 20.618], [-6.564, 6.978, 20.618], [-4.137, 7.517, 20.618], [-8.451, 8.866, 20.618], [-6.024, 9.405, 20.618], [-7.912, 11.293, 20.618]]}, "structure_relaxed_by_DFT": {"cell_angstrom": [[2.966, 2.966, 0.0], [-11.866, 8.899, 0.0], [0.0, 0.0, 26.119]], "elements": ["O", "O", "O", "O", "O", "O", "O", "Mg", "Mg", "Mg", "Mg", "Mg", "Mg", "Mg", "O", "O", "O", "O", "O", "O", "O", "Mg", "Mg", "Mg", "Mg", "Mg", "Mg", "Mg", "O", "O", "O", "O", "O", "O", "O", "Mg", "Mg", "Mg", "Mg", "Mg", "Mg", "Mg", "O", "O", "O", "O", "O", "O", "O", "Mg", "Mg", "Mg", "Mg", "Mg", "Mg", "Mg", "Cu", "Cu", "Cu", "Cu", "Cu", "Cu", "Cu", "Cu", "Cu", "Cu", "Cu", "Cu", "Cu", "Cu", "Cu", "Cu", "Cu", "Cu", "Cu", "Cu", "Cu", "Cu", "Cu", "Cu", "Cu", "Cu", "Cu", "Cu", "Cu", "Cu", "Cu", "Cu", "Cu", "Cu", "Cu", "Cu", "Cu", "Cu", "Cu", "Cu", "Cu", "Cu", "Cu", "Cu"], "positions_angstrom": [[-7.416, 10.383, 5.5], [-4.45, 7.416, 5.5], [-7.416, 7.416, 5.5], [-1.483, 4.45, 5.5], [-4.45, 4.45, 5.5], [1.483, 1.483, 5.5], [-1.483, 1.483, 5.5], [-8.899, 8.899, 5.54], [-5.933, 5.933, 5.54], [-5.933, 8.899, 5.54], [-2.966, 2.966, 5.54], [-2.966, 5.933, 5.54], [2.966, 2.966, 5.54], [0.0, 2.966, 5.54], [-8.899, 8.899, 7.622], [-5.933, 5.933, 7.622], [-5.933, 8.899, 7.622], [-2.966, 2.966, 7.622], [-2.966, 5.933, 7.622], [0.0, 0.0, 7.622], [0.0, 2.966, 7.622], [-7.416, 10.383, 7.622], [-4.45, 7.416, 7.622], [-7.416, 7.416, 7.622], [-1.483, 4.45, 7.622], [-4.45, 4.45, 7.622], [1.483, 1.483, 7.622], [-1.483, 1.483, 7.622], [-7.412, 10.378, 9.731], [-4.452, 7.418, 9.727], [-7.422, 7.421, 9.731], [-1.484, 4.45, 9.73], [-4.444, 4.444, 9.729], [1.487, 1.479, 9.727], [-1.489, 1.489, 9.728], [-8.9, 8.9, 9.719], [-5.933, 5.932, 9.72], [-5.933, 8.899, 9.72], [-2.967, 2.966, 9.717], [-2.967, 5.933, 9.72], [-0.001, 0.0, 9.719], [0.0, 2.966, 9.72], [-8.891, 8.89, 11.87], [-5.937, 5.936, 11.798], [-5.944, 8.91, 11.863], [-2.968, 2.967, 11.878], [-2.955, 5.92, 11.832], [2.971, 2.961, 11.801], [-0.012, 2.977, 11.821], [-7.423, 10.388, 11.826], [-4.447, 7.412, 11.84], [-7.41, 7.409, 11.828], [-1.483, 4.448, 11.822], [-4.457, 4.456, 11.833], [1.478, 1.488, 11.838], [-1.477, 1.476, 11.834], [1.886, 4.063, 14.567], [1.315, 1.668, 14.601], [-0.023, 5.963, 14.208], [-0.511, 3.49, 14.371], [-4.905, 4.922, 14.552], [-2.509, 5.488, 14.341], [-6.725, 6.74, 14.487], [-4.333, 7.316, 14.606], [-8.696, 8.706, 14.235], [-6.185, 9.16, 14.254], [-8.161, 11.142, 14.463], [-0.037, 2.238, 16.503], [2.435, 2.737, 16.52], [-1.916, 4.083, 16.35], [0.483, 4.662, 16.423], [-3.752, 5.951, 16.496], [-1.334, 6.477, 16.411], [-5.716, 7.907, 16.468], [-3.25, 8.423, 16.523], [-7.555, 9.723, 16.366], [-8.139, 7.341, 16.375], [-9.952, 9.174, 16.458], [1.082, 3.288, 18.474], [0.543, 0.861, 18.474], [-0.806, 5.176, 18.474], [-1.345, 2.748, 18.474], [-2.693, 7.063, 18.474], [-3.233, 4.636, 18.474], [-4.581, 8.951, 18.474], [-5.12, 6.524, 18.474], [-6.469, 10.839, 18.474], [-7.008, 8.412, 18.474], [-8.896, 10.3, 18.474], [2.071, 4.277, 20.53], [1.532, 1.85, 20.53], [0.183, 6.164, 20.53], [-0.356, 3.737, 20.53], [-4.671, 5.086, 20.53], [-2.244, 5.625, 20.53], [-6.559, 6.974, 20.53], [-4.132, 7.513, 20.53], [-8.446, 8.861, 20.53], [-6.019, 9.401, 20.53], [-7.907, 11.288, 20.53]]}, "run_times": ["search of a film's placings with PET-MAD (100 atoms): 60 s on 16 vCPUs (AMD EPYC).", "r²SCAN+rVV10 relaxation of a slab, 5 runs (44 to 100 atoms): 34 to 490 s each on 16 vCPUs (AMD EPYC).", "r²SCAN+rVV10 levels of a slab (100 atoms): 72 s on 16 vCPUs (AMD EPYC)."]}